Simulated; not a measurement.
{"formula": "LaUCl6", "space_group": "P-6", "property": "effective masses", "method": {"name": "r²SCAN+U without spin–orbit coupling or phonons, as the bare bands' conductivity masses, averaged over each edge's carriers at 300 K", "program": "The DFT code and BoltzTraP2 26.3.1"}, "notes": ["A carrier's mass is the harmonic mean over directions.", "The distance to the next band is the least at one k-point, among the states within 0.1 eV of the edge.", "The masses are averaged over magnetic domains.", "The moments are held in their order, which a real crystal may have lost at 300 K. Another order, even of nearly the same energy, can halve or double a heavy mass.", "Values are capped at 50 mₑ. A heavier mass is only rough, and the interpolation's noise can make it far too light.", "These masses can depend strongly on the U, and with the same U two codes differed by a quarter in one of our tests. Real carriers in such a crystal may hop as small polarons, which are left out.", "In reality an actinide's 5f bands are much changed by spin–orbit coupling and by correlation, which are left out, so the figures for any edge that is made of them are only a rough guide.", "The remaining notes are on the crystal's structure and ground state.", "The ground state's moments on uranium are the spins alone, without the orbital moments that spin–orbit coupling brings. The real moments on uranium, and their order, may be quite different, or they may vanish.", "In our tests on UO₂, CeO₂ and CeF₃, the gap in r²SCAN+U was about 1 to 3 eV too narrow (against the measured gaps in Chen and Kaltsoyannis, J. Phys. Chem. C 126, 11426, 2022; Lukens et al., Chemical Science, 2023; and Itoh et al., Journal of Luminescence, 2009).", "With spin–orbit coupling a gap in r²SCAN+U is usually too narrow, so it needn't be nearer the real one than the gap without.", "r²SCAN+U can choose the wrong magnetic order, or give one to a crystal that really has none."], "caution": "Some of these results are doubtful; see the notes after them.", "structure": {"cell": {"a": 7.531, "c": 4.356}, "sites": [["La", "1a", 0, 0, 0], ["U", "1d", "1/3", "2/3", 0.5], ["Cl", "3j", 0.0571, 0.4211, 0], ["Cl", "3k", 0.2777, 0.2489, 0.5]], "relaxed_in": "r²SCAN+U (U = 1 eV on uranium)", "starting_structure": "a calculated one from the Open Quantum Materials Database"}, "values": {"electron_mass_mₑ": "over 50", "electron_masses_by_direction_mₑ": {"in the ab plane": "over 50", "along c": 46}, "electron_density_of_states_mass_mₑ": 22, "effective_density_of_conduction_states_at_300_K_per_cm3": 2.6e+21, "distance_to_the_next_conduction_band_of_its_spin_eV": 0.0, "hole_mass_mₑ": "over 50", "hole_masses_by_direction_mₑ": {"in the ab plane": "over 50", "along c": "over 50"}, "hole_density_of_states_mass_mₑ": 18, "effective_density_of_valence_states_at_300_K_per_cm3": 2e+21, "distance_to_the_next_valence_band_of_its_spin_eV": 0.06}, "ground_state": {"method": "r²SCAN+U", "program": "dft", "energy_above_hull_meV_per_atom": 0, "magnetic_order": "antiferromagnetic"}, "notes_on_the_results": {"notes": ["Electrons: 160 mₑ in the ab plane and 46.0 along c, with a harmonic mean of 87. Their density-of-states mass, with all bands and valleys, is 21.9 mₑ. At the edge's own wavevector, the next band of its spin lies 0.06 eV higher. Among the states within 0.1 eV of the edge, that vertical distance falls to zero.", "Holes: 90 mₑ in the ab plane and 140 along c, with a harmonic mean of 100. Their density-of-states mass, with all bands and valleys, is 18.4 mₑ. At the edge's own wavevector, the next band of its spin lies 0.10 eV lower. Among the states within 0.1 eV of the edge, that vertical distance falls to about 0.06 eV.", "HSE06 puts a band edge in another valley, so the masses may differ from these.", "The magnetic cell is twice as large as the crystal's primitive cell. That folds the bands, so the next band can be the same one, brought from another wavevector.", "The interpolation failed our checks on a uniform k-mesh of 144 points, so these masses are from one of 384, with any finer points near the band edges.", "The remaining notes are on the crystal's structure and ground state.", "An order of the f orbitals strains the crystal by up to 0.4% and shifts atoms by up to 0.02 Å, which is averaged out in the structure that is given."], "on_the_method": {"known_error": "We have no test on magnets or on bands as narrow as its electrons' and holes', whose masses depend strongly on the functional and the U, and whose real carriers often hop as small polarons."}}, "run_times": {"this_property": ["r²SCAN+U single point with band energies, 8 runs (16 atoms, 105 k-points, spin-polarised): from 35 s (bands at 20 k-points) to 6.4 min (bands at 320 k-points) on 16 vCPUs, summing to 28 min.", "BoltzTraP2, band interpolation and Boltzmann transport, 2 runs (16 atoms, 34 bands): 11 s (202 irreducible k-points) and 13 s (45 irreducible k-points) on 4 vCPUs (Intel Xeon).", "Together these used 7.4 vCPU-hours."]}}